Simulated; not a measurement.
{"formula": "Na2Sc3Cl8", "space_group": "Cm", "property": "effective masses", "method": {"name": "r²SCAN without spin–orbit coupling or phonons, as the bare bands' conductivity masses, averaged over each edge's carriers at 300 K", "program": "The DFT code and BoltzTraP2 26.3.1"}, "notes": ["A carrier's mass is the harmonic mean over directions.", "The distance to the next band is the least at one k-point, among the states within 0.1 eV of the edge.", "The moments are held in their order, which a real crystal may have lost at 300 K. Another order, even of nearly the same energy, can halve or double a heavy mass.", "Values are capped at 50 mₑ. A heavier mass is only rough, and the interpolation's noise can make it far too light.", "The remaining notes are on the crystal's structure and ground state.", "r²SCAN can choose the wrong magnetic order, or give one to a crystal that really has none."], "caution": "Some of these results are doubtful; see the notes after them.", "structure": {"cell": {"a": 13.959, "b": 7.29, "c": 6.325, "beta": 102.54}, "sites": [["Na", "2a", 0, 0, 0], ["Na", "2a", 0.4613, 0, 0.2814], ["Sc", "2a", 0.7232, 0, 0.0658], ["Sc", "4b", 0.2228, 0.2727, 0.6349], ["Cl", "2a", 0.1167, 0, 0.7161], ["Cl", "2a", 0.3219, 0, 0.5188], ["Cl", "2a", 0.5895, 0, 0.713], ["Cl", "2a", 0.8329, 0, 0.4804], ["Cl", "4b", 0.1172, 0.2657, 0.2333], ["Cl", "4b", 0.3457, 0.2566, 0.0003]], "relaxed_in": "r²SCAN", "starting_structure": "a calculated one from the Alexandria database"}, "values": {"electron_mass_mₑ": 9.5, "electron_masses_by_direction_mₑ": {"at 2° from c": 4.5, "along b": 18, "at 2° from the normal to the bc plane": 25}, "electron_density_of_states_mass_mₑ": 6.5, "effective_density_of_conduction_states_at_300_K_per_cm3": 4.2e+20, "distance_to_the_next_conduction_band_of_its_spin_eV": 0.1, "hole_mass_mₑ": 9.1, "hole_masses_by_direction_mₑ": {"along b": 3.1, "at 2° from a": "over 50", "at 2° from the normal to the ab plane": "over 50"}, "hole_density_of_states_mass_mₑ": 10, "effective_density_of_valence_states_at_300_K_per_cm3": 8.2e+20, "distance_to_the_next_valence_band_of_its_spin_eV": 0.14}, "ground_state": {"method": "r²SCAN", "program": "dft", "energy_above_hull_meV_per_atom": 30, "magnetic_order": "antiferromagnetic"}, "notes_on_the_results": {"notes": ["Those differ slightly, which adds to the error of any difference between the runs, and can by itself fail a check.", "Holes: 3.06 mₑ along b, 450 at 2° from a and 1100 at 2° from the normal to the ab plane, with a harmonic mean of 9.09. Their density-of-states mass, with all bands and valleys, is 10.2 mₑ. At the edge's own wavevector, the next band of its spin lies 0.20 eV lower. Among the states within 0.1 eV of the edge, that vertical distance falls to about 0.14 eV.", "The gap of these bands, 0.73 eV, is well under HSE06's, 1.51, so their edges may be other states than the real ones, or have other shapes.", "The magnetic cell is twice as large as the crystal's primitive cell. That folds the bands, so the next band can be the same one, brought from another wavevector.", "The remaining notes are on the crystal's structure and ground state.", "The crystal's relaxation began in space group C2/m with 13 atoms in the primitive cell, and didn't keep that symmetry.", "Against the structure on which the magnetic orders were first compared, the lowest one's relaxation strains the crystal by up to 1.8% and shifts atoms by up to 0.32 Å.", "Without a U, the gap in r²SCAN of a compound with moments on an open d shell can be several times too narrow."], "on_the_method": {"known_error": "We have no test on magnets or on bands as narrow as its electrons' and holes', whose masses depend strongly on the functional, and whose real carriers often hop as small polarons."}}, "run_times": {"this_property": ["r²SCAN single point with band energies, 2 runs (26 atoms, 32 k-points, bands at 31 k-points, spin-polarised): 19 to 20 s each on 16 vCPUs (AMD EPYC).", "r²SCAN single point with band energies, 5 runs (26 atoms, 32 k-points, spin-polarised): from 21 s (bands at 1 k-point) to 8.7 min (bands at 320 k-points) on 16 vCPUs, summing to 20 min.", "BoltzTraP2, band interpolation and Boltzmann transport (26 atoms, 12 bands, 197 irreducible k-points): 5 s on 4 vCPUs (AMD EPYC).", "Together these used 5.6 vCPU-hours."]}}